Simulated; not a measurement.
{"formula": "La2HfSe5", "space_group": "Pnma", "property": "infrared spectrum", "method": {"name": "r²SCAN, from the harmonic vibrations at Γ and the Born charges", "program": "dft", "known_error": "In our tests of r²SCAN on 200 measured infrared and Raman lines of 41 crystals, half of the frequencies were within 1.6% and nine in ten within 7%, soft ones worst, but no intensity was compared with a measurement."}, "notes": ["By symmetry, the optical modes are 14Ag + 10B1g + 14B2g + 10B3g, seen in Raman spectra alone; 13B1u + 9B2u + 13B3u, seen in infrared spectra alone; and 10Au, seen in neither.", "Only a few kinds of bond are examined in naming a mode's motion, so it may also stretch others.", "The lines are at their harmonic, transverse frequencies. Stability away from Γ wasn't calculated. Intensities are areas, averaged over directions and for a mole of the formula as it's written. A relative one has the largest as 100, and is null where symmetry forbids the line. Brackets give the direction of the field that is absorbed. Only the main shares of the kinetic energy are given.", "The values leave out spin–orbit coupling.", "The remaining notes are on the crystal's structure and ground state.", "The gap in r²SCAN is typically 20 to 30% too narrow, by our tests."], "values": {"infrared_active_lines": 35, "strongest_line_cm-1": 168, "its_intensity_km_per_mol": 471, "total_intensity_km_per_mol": 2443, "highest_polar_longitudinal_frequency_cm-1": 222, "lines": [{"frequency_cm-1": 39, "symmetry": "Ag", "relative_intensity": null, "raman_active": true, "kinetic_energy": "La 61%, Se 38%"}, {"frequency_cm-1": 46, "symmetry": "B3g", "relative_intensity": null, "raman_active": true, "kinetic_energy": "Se 44%, La 43%"}, {"frequency_cm-1": 51, "symmetry": "Au", "relative_intensity": null, "raman_active": false, "kinetic_energy": "Hf 61%, Se 33%"}, {"frequency_cm-1": 52, "symmetry": "B3u (∥ a)", "relative_intensity": 5, "raman_active": false, "kinetic_energy": "Se 54%, Hf 35%"}, {"frequency_cm-1": 57, "symmetry": "B1u (∥ c)", "relative_intensity": 2, "raman_active": false, "kinetic_energy": "Se 39%, Hf 32%, La 29%"}, {"frequency_cm-1": 61, "symmetry": "B1g", "relative_intensity": null, "raman_active": true, "kinetic_energy": "La 69%, Se 30%"}, {"frequency_cm-1": 68, "symmetry": "B2u (∥ b)", "relative_intensity": 0, "raman_active": false, "kinetic_energy": "Hf 45%, La 36%, Se 18%"}, {"frequency_cm-1": 71, "symmetry": "B3g", "relative_intensity": null, "raman_active": true, "kinetic_energy": "La 66%, Se 32%"}, {"frequency_cm-1": 71, "symmetry": "B2u (∥ b)", "relative_intensity": 0, "raman_active": false, "kinetic_energy": "La 71%, Se 25%"}, {"frequency_cm-1": 71, "symmetry": "Au", "relative_intensity": null, "raman_active": false, "kinetic_energy": "La 83%"}, {"frequency_cm-1": 74, "symmetry": "Au", "relative_intensity": null, "raman_active": false, "kinetic_energy": "Se 71%, La 29%"}, {"frequency_cm-1": 74, "symmetry": "B3u (∥ a)", "relative_intensity": 30, "raman_active": false, "kinetic_energy": "Se 46%, La 31%, Hf 23%"}, {"frequency_cm-1": 75, "symmetry": "B2g", "relative_intensity": null, "raman_active": true, "kinetic_energy": "Hf 50%, Se 38%"}, {"frequency_cm-1": 82, "symmetry": "B1g", "relative_intensity": null, "raman_active": true, "kinetic_energy": "La 79%"}, {"frequency_cm-1": 83, "symmetry": "Ag", "relative_intensity": null, "raman_active": true, "kinetic_energy": "Hf 70%, Se 28%"}, {"frequency_cm-1": 83, "symmetry": "B1u (∥ c)", "relative_intensity": 11, "raman_active": false, "kinetic_energy": "La 49%, Se 27%, Hf 24%"}, {"frequency_cm-1": 84, "symmetry": "B3g", "relative_intensity": null, "raman_active": true, "kinetic_energy": "La 68%, Se 23%"}, {"frequency_cm-1": 84, "symmetry": "B2g", "relative_intensity": null, "raman_active": true, "kinetic_energy": "Se 66%, La 21%"}, {"frequency_cm-1": 85, "symmetry": "Au", "relative_intensity": null, "raman_active": false, "kinetic_energy": "La 76%, Se 24%"}, {"frequency_cm-1": 88, "symmetry": "B2g", "relative_intensity": null, "raman_active": true, "kinetic_energy": "Hf 77%, Se 22%"}, {"frequency_cm-1": 89, "symmetry": "Ag", "relative_intensity": null, "raman_active": true, "kinetic_energy": "Hf 65%, Se 25%"}, {"frequency_cm-1": 90, "symmetry": "B1u (∥ c)", "relative_intensity": 0, "raman_active": false, "kinetic_energy": "La 48%, Se 30%, Hf 22%"}, {"frequency_cm-1": 90, "symmetry": "B2u (∥ b)", "relative_intensity": 2, "raman_active": false, "kinetic_energy": "Se 54%, La 46%"}, {"frequency_cm-1": 94, "symmetry": "B1g", "relative_intensity": null, "raman_active": true, "kinetic_energy": "Hf 58%, Se 33%"}, {"frequency_cm-1": 97, "symmetry": "B1g", "relative_intensity": null, "raman_active": true, "kinetic_energy": "La 51%, Se 48%"}, {"frequency_cm-1": 97, "symmetry": "Au", "relative_intensity": null, "raman_active": false, "kinetic_energy": "La 78%, Se 16%"}, {"frequency_cm-1": 98, "symmetry": "Ag", "relative_intensity": null, "raman_active": true, "kinetic_energy": "La 74%, Se 23%"}, {"frequency_cm-1": 99, "symmetry": "B3g", "relative_intensity": null, "raman_active": true, "kinetic_energy": "Se 71%, Hf 28%"}, {"frequency_cm-1": 103, "symmetry": "Ag", "relative_intensity": null, "raman_active": true, "kinetic_energy": "Se 75%, La 20%"}, {"frequency_cm-1": 104, "symmetry": "B1g", "relative_intensity": null, "raman_active": true, "kinetic_energy": "La 72%, Se 27%"}, {"frequency_cm-1": 104, "symmetry": "B3u (∥ a)", "relative_intensity": 7, "raman_active": false, "kinetic_energy": "Se 36%, La 35%, Hf 29%"}, {"frequency_cm-1": 111, "symmetry": "B2u (∥ b)", "relative_intensity": 3, "raman_active": false, "kinetic_energy": "La 50%, Se 48%"}, {"frequency_cm-1": 112, "symmetry": "B2g", "relative_intensity": null, "raman_active": true, "kinetic_energy": "Se 65%, La 34%"}, {"frequency_cm-1": 115, "symmetry": "B1u (∥ c)", "relative_intensity": 19, "raman_active": false, "kinetic_energy": "Se 79%, Hf 17%"}, {"frequency_cm-1": 118, "symmetry": "B2g", "relative_intensity": null, "raman_active": true, "kinetic_energy": "Se 68%, La 30%"}, {"frequency_cm-1": 121, "symmetry": "Ag", "relative_intensity": null, "raman_active": true, "kinetic_energy": "Se 66%, La 29%"}, {"frequency_cm-1": 121, "symmetry": "B3g", "relative_intensity": null, "raman_active": true, "kinetic_energy": "La 55%, Se 38%"}, {"frequency_cm-1": 121, "symmetry": "B1u (∥ c)", "relative_intensity": 9, "raman_active": false, "kinetic_energy": "La 61%, Se 38%"}, {"frequency_cm-1": 123, "symmetry": "Ag", "relative_intensity": null, "raman_active": true, "kinetic_energy": "La 57%, Se 41%"}, {"frequency_cm-1": 124, "symmetry": "B2u (∥ b)", "relative_intensity": 5, "raman_active": false, "kinetic_energy": "Se 94%"}, {"frequency_cm-1": 125, "symmetry": "Au", "relative_intensity": null, "raman_active": false, "kinetic_energy": "Se 97%"}, {"frequency_cm-1": 126, "symmetry": "B3u (∥ a)", "relative_intensity": 0, "raman_active": false, "kinetic_energy": "Se 55%, La 32%"}, {"frequency_cm-1": 126, "symmetry": "B2g", "relative_intensity": null, "raman_active": true, "kinetic_energy": "Se 58%, La 35%", "motion": "stretches Hf–Se"}, {"frequency_cm-1": 128, "symmetry": "B1g", "relative_intensity": null, "raman_active": true, "kinetic_energy": "Se 99%"}, {"frequency_cm-1": 131, "symmetry": "B1u (∥ c)", "relative_intensity": 24, "raman_active": false, "kinetic_energy": "Se 74%, La 23%"}, {"frequency_cm-1": 132, "symmetry": "B2g", "relative_intensity": null, "raman_active": true, "kinetic_energy": "La 57%, Se 40%"}, {"frequency_cm-1": 133, "symmetry": "Au", "relative_intensity": null, "raman_active": false, "kinetic_energy": "Se 87%"}, {"frequency_cm-1": 133, "symmetry": "B3g", "relative_intensity": null, "raman_active": true, "kinetic_energy": "Se 77%, La 20%"}, {"frequency_cm-1": 134, "symmetry": "B3u (∥ a)", "relative_intensity": 0, "raman_active": false, "kinetic_energy": "Se 79%, Hf 17%", "motion": "stretches Hf–Se"}, {"frequency_cm-1": 135, "symmetry": "Ag", "relative_intensity": null, "raman_active": true, "kinetic_energy": "Se 87%"}, {"frequency_cm-1": 136, "symmetry": "B2u (∥ b)", "relative_intensity": 78, "raman_active": false, "kinetic_energy": "Se 73%, La 27%"}, {"frequency_cm-1": 137, "symmetry": "B1u (∥ c)", "relative_intensity": 11, "raman_active": false, "kinetic_energy": "Se 83%"}, {"frequency_cm-1": 143, "symmetry": "B3g", "relative_intensity": null, "raman_active": true, "kinetic_energy": "Se 67%, La 31%"}, {"frequency_cm-1": 143, "symmetry": "B3u (∥ a)", "relative_intensity": 12, "raman_active": false, "kinetic_energy": "Se 74%, La 26%"}, {"frequency_cm-1": 144, "symmetry": "B2g", "relative_intensity": null, "raman_active": true, "kinetic_energy": "Se 51%, La 47%"}, {"frequency_cm-1": 144, "symmetry": "Ag", "relative_intensity": null, "raman_active": true, "kinetic_energy": "Se 83%, La 17%"}, {"frequency_cm-1": 145, "symmetry": "B3u (∥ a)", "relative_intensity": 54, "raman_active": false, "kinetic_energy": "Se 77%, La 19%"}, {"frequency_cm-1": 145, "symmetry": "B1g", "relative_intensity": null, "raman_active": true, "kinetic_energy": "Se 85%"}, {"frequency_cm-1": 147, "symmetry": "B2u (∥ b)", "relative_intensity": 13, "raman_active": false, "kinetic_energy": "Se 81%, La 17%"}, {"frequency_cm-1": 150, "symmetry": "Ag", "relative_intensity": null, "raman_active": true, "kinetic_energy": "Se 90%"}, {"frequency_cm-1": 151, "symmetry": "B1u (∥ c)", "relative_intensity": 14, "raman_active": false, "kinetic_energy": "Se 82%"}, {"frequency_cm-1": 155, "symmetry": "B3u (∥ a)", "relative_intensity": 8, "raman_active": false, "kinetic_energy": "Se 88%"}, {"frequency_cm-1": 156, "symmetry": "B1u (∥ c)", "relative_intensity": 15, "raman_active": false, "kinetic_energy": "Se 90%"}, {"frequency_cm-1": 157, "symmetry": "B3u (∥ a)", "relative_intensity": 5, "raman_active": false, "kinetic_energy": "La 73%, Se 27%"}, {"frequency_cm-1": 158, "symmetry": "B3g", "relative_intensity": null, "raman_active": true, "kinetic_energy": "Se 87%"}, {"frequency_cm-1": 159, "symmetry": "B1g", "relative_intensity": null, "raman_active": true, "kinetic_energy": "Se 99%"}, {"frequency_cm-1": 161, "symmetry": "Au", "relative_intensity": null, "raman_active": false, "kinetic_energy": "Se 97%"}, {"frequency_cm-1": 161, "symmetry": "B2g", "relative_intensity": null, "raman_active": true, "kinetic_energy": "Se 87%", "motion": "stretches Hf–Se"}, {"frequency_cm-1": 162, "symmetry": "B1u (∥ c)", "relative_intensity": 31, "raman_active": false, "kinetic_energy": "Se 57%, Hf 37%", "motion": "stretches Hf–Se"}, {"frequency_cm-1": 162, "symmetry": "Ag", "relative_intensity": null, "raman_active": true, "kinetic_energy": "Se 73%, Hf 25%", "motion": "stretches Hf–Se"}, {"frequency_cm-1": 166, "symmetry": "Au", "relative_intensity": null, "raman_active": false, "kinetic_energy": "Se 76%, Hf 17%", "motion": "stretches Hf–Se"}, {"frequency_cm-1": 168, "symmetry": "B2g", "relative_intensity": null, "raman_active": true, "kinetic_energy": "Se 67%, La 31%"}, {"frequency_cm-1": 168, "symmetry": "B2u (∥ b)", "relative_intensity": 100, "raman_active": false, "kinetic_energy": "Se 73%, Hf 16%", "motion": "stretches Hf–Se"}, {"frequency_cm-1": 172, "symmetry": "B3u (∥ a)", "relative_intensity": 46, "raman_active": false, "kinetic_energy": "Se 73%, Hf 25%", "motion": "stretches Hf–Se"}, {"frequency_cm-1": 176, "symmetry": "B2g", "relative_intensity": null, "raman_active": true, "kinetic_energy": "Se 82%"}, {"frequency_cm-1": 178, "symmetry": "B3u (∥ a)", "relative_intensity": 0, "raman_active": false, "kinetic_energy": "Se 61%, Hf 30%", "motion": "stretches Hf–Se"}, {"frequency_cm-1": 179, "symmetry": "Ag", "relative_intensity": null, "raman_active": true, "kinetic_energy": "Se 89%", "motion": "stretches Hf–Se"}, {"frequency_cm-1": 181, "symmetry": "B2g", "relative_intensity": null, "raman_active": true, "kinetic_energy": "Se 80%", "motion": "stretches Hf–Se"}, {"frequency_cm-1": 182, "symmetry": "B1u (∥ c)", "relative_intensity": 2, "raman_active": false, "kinetic_energy": "Se 88%"}, {"frequency_cm-1": 187, "symmetry": "Au", "relative_intensity": null, "raman_active": false, "kinetic_energy": "Se 86%", "motion": "stretches Hf–Se"}, {"frequency_cm-1": 188, "symmetry": "B2u (∥ b)", "relative_intensity": 1, "raman_active": false, "kinetic_energy": "Se 86%", "motion": "stretches Hf–Se"}, {"frequency_cm-1": 188, "symmetry": "B3g", "relative_intensity": null, "raman_active": true, "kinetic_energy": "Se 74%, Hf 26%", "motion": "stretches Hf–Se"}, {"frequency_cm-1": 189, "symmetry": "B1g", "relative_intensity": null, "raman_active": true, "kinetic_energy": "Se 74%, Hf 25%", "motion": "stretches Hf–Se"}, {"frequency_cm-1": 191, "symmetry": "B2g", "relative_intensity": null, "raman_active": true, "kinetic_energy": "Se 89%", "motion": "stretches Hf–Se"}, {"frequency_cm-1": 196, "symmetry": "B3g", "relative_intensity": null, "raman_active": true, "kinetic_energy": "Se 88%"}, {"frequency_cm-1": 196, "symmetry": "B1g", "relative_intensity": null, "raman_active": true, "kinetic_energy": "Se 90%"}, {"frequency_cm-1": 197, "symmetry": "B3u (∥ a)", "relative_intensity": 0, "raman_active": false, "kinetic_energy": "Se 87%", "motion": "stretches Hf–Se"}, {"frequency_cm-1": 197, "symmetry": "Ag", "relative_intensity": null, "raman_active": true, "kinetic_energy": "Se 89%", "motion": "stretches Hf–Se"}, {"frequency_cm-1": 200, "symmetry": "B1u (∥ c)", "relative_intensity": 0, "raman_active": false, "kinetic_energy": "Se 97%", "motion": "stretches Hf–Se"}, {"frequency_cm-1": 201, "symmetry": "B3u (∥ a)", "relative_intensity": 0, "raman_active": false, "kinetic_energy": "Se 96%"}, {"frequency_cm-1": 201, "symmetry": "B2g", "relative_intensity": null, "raman_active": true, "kinetic_energy": "Se 87%", "motion": "stretches Hf–Se"}, {"frequency_cm-1": 201, "symmetry": "Ag", "relative_intensity": null, "raman_active": true, "kinetic_energy": "Se 93%"}, {"frequency_cm-1": 208, "symmetry": "B1u (∥ c)", "relative_intensity": 5, "raman_active": false, "kinetic_energy": "Se 70%, Hf 24%", "motion": "stretches Hf–Se"}]}, "structure": {"cell": {"a": 12.05, "b": 8.554, "c": 7.77}, "sites": [["La", "8d", 0.1723, -0.0001, 0.0561], ["Hf", "4c", 0.0086, 0.25, 0.5728], ["Se", "4c", 0.0057, 0.25, 0.9414], ["Se", "4c", 0.1898, 0.25, 0.3593], ["Se", "4c", 0.2929, 0.25, 0.8399], ["Se", "8d", 0.0741, 0.5351, 0.6756]], "relaxed_in": "r²SCAN", "starting_structure": "a calculated one from the Materials Project"}, "ground_state": {"method": "r²SCAN", "program": "dft", "energy_above_hull_meV_per_atom": 0, "magnetic_order": "none"}, "notes_on_the_results": {"notes": ["The Born charges, as means over directions and each element's atoms, are 4.29 for La, 4.57 for Hf and −2.63 for Se. A line's dipole needn't follow from the mean Born charges, since their principal values run from 3.39 to 5.78 for Hf and from −3.01 to −2.03 for Se."]}, "run_times": {"this_property": ["r²SCAN DFPT Γ-point phonons, permittivity and Born charges with their ground state (32 atoms, 36 k-points, further k-points of its own for the field's response): 6.2 min on 16 vCPUs (AMD EPYC)."]}}